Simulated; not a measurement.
{"title": "A matched pair for the selective deposition of Ga₂O₃: GaCl₃, with aniline as the inhibitor, on Mo(110) and on HfO₂", "precursor": "GaCl₃ [gallium trichloride]", "inhibitor": "aniline", "co-reactant": "H₂O [water]", "series": ["Selective deposition: each precursor, after aniline, on two surfaces. The first is bare Mo(110), and the second is amorphous HfO₂ with 6.7 OH per nm²"], "method": "Plane-wave PAW DFT, on periodic slabs. Learned potentials quenched any glass and proposed the poses and paths, and r²SCAN+rVV10 refined the lowest, so it gives the structures, bond lengths and charges. The other functionals' energies are single points on those structures, with hybrids only where the slab has a gap. A lower pose or path may exist, and only a few sorts of first reaction were searched. On a layer those were up to three sorts at what is left of the surface, and one attack on the inhibitor.", "known_errors": "Such calculations failed our test of whether they predict a measured selectivity. A kinetic rule, which we fixed beforehand, turned their energies into a call of growth on one surface, on the other, or with no selectivity. It was right for 22 of 50 published cases (44%), where always saying “no selectivity” is right for 25. Of the 25 selective cases it got 6 and had 3 backwards, and it called 9 of the other 25 selective. Where all the functionals agreed it was right for 19 of 38. On 24 further cases it got 11, as does that same guess. This tests the slabs, the energies and that rule together, and says nothing of any one energy's accuracy. The simpler comparisons of rates that are given here weren't tested themselves, and neither they nor the methods' agreement should be read as a forecast of whether or where a film grows. Each surface is one small, ideal patch, which is taken to stay as it is. A rate is that of the most reactive site that was found, however scarce, so a face with few such sites can seem as reactive as one with many. Steps, grain boundaries, dirt, later reactions, the precursor's decomposition in the gas and the growth of nuclei are left out, so a ratio of first steps' rates isn't a film's selectivity. This method's transition states missed our check against measurements: r²SCAN+rVV10 put 18 of 19, mostly of small molecules on silicon and metals, lower against the gas than experiments do, and was off by 0.38 eV on average (76% of their mean size, or 3.7 decades in a rate at 250 °C), and rev-vdW-DF2 by 0.30 eV (59%). A second check judged r²SCAN+rVV10's mean errors by pass marks that we fixed beforehand. Its measurements are mostly of small molecules, and its desorptions mostly of weakly bound ones, near 200 K. The 55 free-energy barriers to desorption from metals were 22% off, mostly too high, which passes, but is no better than guessing one value for all (rev-vdW-DF2 was 30% off, mostly too low, and misses). Without Au and Ag r²SCAN+rVV10's error is 32%, which would miss. The 31 on bare oxides and graphite were 18% off, which passes (rev-vdW-DF2 was 29% off, and misses). The 20 prefactors of desorption were 1.5 decades off, mostly too high, which only just passes, but is no better than guessing one value for all. The 16 free-energy barriers to a first reaction on metals were 26% off, mostly too low, which misses (rev-vdW-DF2 was 26% off, mostly too low, and misses). The 14 free-energy barriers to a layer's decomposition on metals were 51% off, mostly too high, which misses, and is no better than guessing one value for all (rev-vdW-DF2 was 50% off, and misses). The worst was four times too high, in a perfect layer that left its fragments no free site, and 3 more layers gave no value. The 10 chances that a precursor reacts at a collision were 4.2 decades off, too high in 8, which misses, and is no better than guessing one value for all (rev-vdW-DF2 was 4.0 decades off, too high in 8, and misses). About half of those references are our estimates from the dose that saturates a face, whereas the calculation is for its best site. The 12 chances that H₂ or CH₄ reacts at a collision with a metal were 1.6 decades off, too high in 12, which passes (rev-vdW-DF2 was 1.0 decades off, too high in 10, and passes). The 43 full layers' densities were 27% off, which misses. On metals the outcome was right for 42 of 43 molecules that react on heating, and 18 of 27 that leave whole, which misses. Another 5 of its slowest cases hadn't ended. No rate was checked for a precursor of Mo, Ru or Hf, on a native oxide, or for any precursor on a layer.", "definitions": "Energies are electronic ones, in eV, with no zero-point term. A binding energy, a top and a reaction energy count from the surface and the molecule apart, and are negative where they lie lower. A reaction's top is its highest saddle, or what stands in for one, and its products may lie higher still. Its barrier is that top above the whole molecule's bound state, as it's given. No barrier was searched between that state and the gas or a path's start, so the desorption barrier is taken as the binding's size. A reaction's values are those of the site where its path was followed, and its product may lie lower at another. A table of the fastest reaction's rates takes each method's own fastest at each temperature. But on a layer each reaction's way in from the gas was followed too, and gives the top where it's the harder step. A layer's loss counts from the intact layer, with any co-reactant apart. It's that of one of the better-held molecules, so a weaker one may go sooner, and the last ones later. A method that has no value for it is given r²SCAN+rVV10's in the fates. Those and the uptakes are a freshly dosed layer's, before any co-reactant. A star marks what is bound to the surface, and ·H a molecule or ligand that has taken up a hydrogen.", "rates": {"about": "Rates are by transition-state theory, from each named method's energies on r²SCAN+rVV10's structures, with a value for each temperature. The spread is the range of the methods' logarithms. rev-vdW-DF2 and optB88-vdW are close kin, so their agreement shows little. Gases are ideal, with their translation, rigid rotation, symmetry number and spin. Calculated vibrations are r²SCAN+rVV10's harmonic ones, of the whole molecule and of the surface's light atoms that it engages. A small imaginary one counts as real, and any under 50 cm⁻¹ is raised to that. Vibrations from the clean face are r²SCAN+rVV10's harmonic ones for the same sort of state without the inhibitor, so they leave out any entropy that crowding takes. Estimated vibrations come from a rule of ours, which turns a gas's rigid motions into soft vibrations and is fitted to calculated ones, so their prefactors are only typical ones. On 919 calculated states, most of them outside that fit, it misses the free energy's thermal part by 12% on average (about 13-fold in a rate at 280 °C), and by far more with bulky ligands, so it's shifted to match a like calculated state where there is one. Every site is taken to cover 0.2 nm², to match the calculated one, to ignore its neighbours and to trap each molecule that strikes it while it's empty. Desorption follows from that by detailed balance. “At once” marks a constant over kT/h, about 10¹³ s⁻¹, where this theory fails and no spread is given. A reaction's rate is how fast an unreacted site is converted for good, if that were its only reaction. A product can fall back until its by-product leaves, or until a further step uses it up, which is assumed to take a second. Only the time that a site spends unreacted is counted, so a rate can exceed that step's. A reaction with no barrier, whose product lies below the bound molecule, is taken straight from the gas, with no wait as that molecule, so its rate is an upper limit. A layer's group that leaves as a molecule counts as lost only once it's in the gas. An H atom that splits off an arriving molecule on a metal is assumed not to return. The rate includes the wait for a molecule, so it can't exceed the collisions, and methods that all reach that limit may still differ on the barrier. Tunnelling, other conformers and a weakly bound molecule's free gliding are left out, so the spread isn't the whole error. These are single steps on an ideal face, and not rates of growth.", "celsius": [150, 250, 350], "pressures_Pa": {"precursor": 10, "inhibitor": 100, "co-reactant": 100}}, "surfaces": {"Mo(110)": {"is": "bare Mo(110)", "work_function_eV": {"r²SCAN+rVV10": 4.74}}, "HfO₂": {"is": "amorphous HfO₂ with 6.7 OH per nm²", "note": "This is one patch of 1.2 nm² of one glass, whose sites differ from each other and from other patches'.", "slab's_band_edges_from_the_vacuum_eV": {"r²SCAN+rVV10": {"highest_filled": -5.69, "lowest_empty": -1.4}, "HSE06-D3(BJ)": {"highest_filled": -6.39, "lowest_empty": -1.07}}}}, "precursor_on_the_clean_surfaces": {"Mo(110)": {"cell": "1.12 nm², 64 atoms before the gas, 3×3 k-points and 510 eV", "doubts": ["Some of these results are doubtful; see the notes after them."], "whole_molecule": "No adsorbed state in which it stays whole is given.", "fastest_reaction_by_r²SCAN+rVV10_at_250_C": {"equation": "GaCl₃ → Ga* + Cl* + Cl* + Cl*, in which further bonds part too", "doubts": ["Some of these results are doubtful; see the notes after them."], "sort": "scission of its Ga–Cl bond", "bader_charge_of_the_gas's_atoms_at_its_end_e": -1.85, "reaction_energy_eV": {"r²SCAN+rVV10": -5.3, "rev-vdW-DF2": -5.1, "optB88-vdW": -5.03, "spread": "0.27 eV (5%)"}, "vibrations": "calculated", "notes_on_the_results": {"doubts": ["No barrier was found on the path to its product, so its rate is an upper limit.", "In its product's settled form a further bond (Ga–Cl) is 38% longer than in the gas, and so has all but parted.", "Bonds other than its own changed too, and the energies include that.", "Its reaction energy is that of a lower form of the product, to which no way was calculated."]}}, "notes_on_the_results": {"doubts": ["No bound state of the whole molecule was found, as the poses that DFT relaxed reacted.", "The search for poses also met a reacted state (GaCl₃ → Ga* + Cl* + Cl* + Cl*) at about -5.8 eV in r²SCAN+rVV10, below the bound molecule and every product on the surface that is given. No path to it is given, so the molecule may be held more firmly than these values and rates suggest."]}}}, "inhibitor_on_the_clean_surfaces": {"Mo(110)": {"cell": "1.12 nm², 64 atoms before the gas, 3×3 k-points and 510 eV", "whole_molecule": {"held_by": "10 bonds between its C and the face's Mo and 1 bond between its N and the face's Mo", "shortest_distances_Å": {"its C to the face's Mo": 2.2, "its N to the face's Mo": 2.3}, "its_most_stretched_bond": "C–C, by 5%", "bader_charge_of_the_bound_molecule_e": -0.97, "binding_energy_eV": {"r²SCAN+rVV10": -3.47, "rev-vdW-DF2": -3.16, "optB88-vdW": -2.94, "spread": "0.53 eV (15%)"}, "vibrations": "calculated", "desorption": {"log10_prefactor_per_second_at_250_C": 19.2, "log10_rate_constant_per_second": {"r²SCAN+rVV10": [-22.3, -14.3, -9.0], "rev-vdW-DF2": [-18.6, -11.3, -6.4], "optB88-vdW": [-16.0, -9.2, -4.7], "spread": [6.3, 5.1, 4.3]}}}, "fastest_reaction_by_r²SCAN+rVV10_at_250_C": {"equation": "aniline → NHPh* + H*, by N–H scission", "doubts": ["Some of these results are doubtful; see the notes after them."], "sort": "scission of its N–H bond", "lengths_at_its_top_Å": {"N–H, parting": 1.4}, "bader_charge_of_the_gas's_atoms_at_its_end_e": -1.69, "reaction_energy_eV": {"r²SCAN+rVV10": -3.72, "rev-vdW-DF2": -3.34, "optB88-vdW": -3.16, "spread": "0.56 eV (15%)"}, "vibrations": "calculated", "log10_prefactor_per_second_at_250_C": 13.4, "notes_on_the_results": {"doubts": ["By r²SCAN+rVV10 at 250 °C its H could return within a second, so its rate holds only if that H is carried off.", "Its reaction energy is that of a lower form of the product, to which no way was calculated."]}}, "other_reactions": [{"equation": "aniline → C₆H₆N* + H*, by C–H scission", "r²SCAN+rVV10": {"reaction_energy_eV": -3.48}}]}, "HfO₂": {"cell": "1.19 nm², 105 atoms before the gas, 1×1 k-points and 540 eV", "whole_molecule": {"held_by": "1 bond between its N and the face's Hf and 1 hydrogen bond between its H and the face's O", "shortest_distances_Å": {"its N to the face's Hf": 2.45, "its H to the face's O": 1.93}, "bader_charge_of_the_bound_molecule_e": 0.05, "binding_energy_eV": {"r²SCAN+rVV10": -1.4, "rev-vdW-DF2": -1.18, "optB88-vdW": -1.42, "HSE06-D3(BJ)": -1.54}, "vibrations": "calculated", "desorption": {"log10_prefactor_per_second_at_250_C": 18.3, "log10_rate_constant_per_second": {"r²SCAN+rVV10": [3.1, 6.0, 8.0], "rev-vdW-DF2": [5.7, 8.1, 9.7], "optB88-vdW": [2.8, 5.8, 7.8], "HSE06-D3(BJ)": [1.4, 4.7, 6.9], "ωB97M-V": [1.9, 5.1, 7.2], "spread": [4.3, 3.4, 2.8]}}}, "fastest_reaction_by_r²SCAN+rVV10_at_250_C": {"equation": "OH* + aniline → NHPh* + H₂O", "sort": "condensation of its N–H with the face's O–H group", "lengths_at_its_top_Å": {"N–H, parting": 1.44, "H–O, forming": 1.11, "Hf–N, forming": 2.28}, "reaction_energy_with_the_by_product_in_the_gas_eV": {"r²SCAN+rVV10": 0.28, "rev-vdW-DF2": 0.39, "optB88-vdW": 0.29, "HSE06-D3(BJ)": 0.1, "ωB97M-V": 0.25, "spread": "0.29 eV (104%)"}, "desorption_barrier_of_the_by_product_eV": {"r²SCAN+rVV10": 0.63, "rev-vdW-DF2": 0.58, "optB88-vdW": 0.65, "HSE06-D3(BJ)": 0.58, "ωB97M-V": 0.6, "spread": "0.07 eV (11%)"}, "vibrations": "calculated", "log10_prefactor_per_second_at_250_C": 13.2}, "other_reactions": [{"equation": "aniline → aniline*, which only swaps a proton with the face", "doubts": ["Some of these results are doubtful; see the notes after them."], "r²SCAN+rVV10": {"reaction_energy_eV": -1.37}, "notes_on_the_results": {"doubts": ["At 250 °C its product mostly falls back.", "Its saddle is very loose, or another motion's.", "Bonds other than its own changed too, and the energies include that.", "Its product is the whole molecule again, so its energy is no scission's, and its rate is only that of the swap."]}}]}}, "inhibitor_layers": {"Mo(110)": {"form": "a layer of C₆H₆N from aniline, held by N–Mo and C–Mo bonds (aniline → C₆H₆N* + ½ H₂)", "molecules_in_the_cell": 4, "molecules_per_nm2": 2.6, "height_Å": 2.8, "bonds_to_the_face": {"N–Mo": {"for_each_molecule": 2.2, "mean_Å": 2.29}, "C–Mo": {"for_each_molecule": 9.5, "mean_Å": 2.43}}, "share_of_the_face_hidden_from_above": 0.93, "widest_opening_from_above_Å": 1.1, "widest_opening_with_one_missing_Å": 4.7, "energy_of_adding_the_first_eV": {"r²SCAN+rVV10": -3.3, "rev-vdW-DF2": -3.06, "optB88-vdW": -2.84, "spread": "0.46 eV (14%)"}, "loss_by_H₂O": {"equation": "C₆H₆N* + H₂O → aniline + OH*", "doubts": ["Some of these results are doubtful; see the notes after them."], "note": "In r²SCAN+rVV10 its top is crossed far faster than this, and the rate is set by the escape of what leaves.", "reaction_energy_with_the_by_product_adsorbed_eV": {"r²SCAN+rVV10": 0.42, "rev-vdW-DF2": 0.57, "optB88-vdW": 0.59, "spread": "0.17 eV (40%)"}, "reaction_energy_with_the_by_product_in_the_gas_eV": {"r²SCAN+rVV10": 2.07, "rev-vdW-DF2": 1.86, "optB88-vdW": 1.59, "spread": "0.48 eV (23%)"}, "the_same_with_the_product_settled_to_a_lower_form_which_the_rates_do_not_use_eV": {"r²SCAN+rVV10": 1.45, "rev-vdW-DF2": 1.27, "optB88-vdW": 1.01, "spread": "0.44 eV (30%)"}, "vibrations": "calculated", "notes_on_the_results": {"doubts": ["The layer is crowded, in that its weakest molecule gains 0.5 eV less than a lone one in r²SCAN+rVV10. Any one molecule's loss can relieve that, so a fast loss may only thin the layer."]}}}, "HfO₂": {"form": "a layer of C₆H₆N from aniline, held by N–Hf bonds, in place of some of the face's OH (aniline + OH* → C₆H₆N* + H₂O)", "molecules_in_the_cell": 5, "molecules_per_nm2": 4.2, "height_Å": 4.2, "bonds_to_the_face": {"N–Hf": {"for_each_molecule": 1.6, "mean_Å": 2.26}}, "share_of_the_face_hidden_from_above": 0.95, "widest_opening_from_above_Å": 1.2, "widest_opening_with_one_missing_Å": 2.3, "face's_protons_left_in_the_cell": {"O–H": 3}, "energy_of_adding_the_first_eV": {"r²SCAN+rVV10": 0.23, "rev-vdW-DF2": 0.34, "optB88-vdW": 0.24, "HSE06-D3(BJ)": 0.04, "ωB97M-V": 0.19, "spread": "0.30 eV (130%)"}, "loss_by_heat": {"equation": "C₆H₆N* + H* → aniline", "doubts": ["Some of these results are doubtful; see the notes after them."], "reaction_energy_with_the_by_product_in_the_gas_eV": {"r²SCAN+rVV10": 1.11, "rev-vdW-DF2": 0.84, "optB88-vdW": 1.06, "HSE06-D3(BJ)": 1.26, "ωB97M-V": 1.13, "spread": "0.42 eV (38%)"}, "vibrations": "calculated and estimated", "log10_rate_per_molecule_per_second": {"r²SCAN+rVV10": [4.8, 6.9], "rev-vdW-DF2": [4.3, 6.7, 8.0], "optB88-vdW": [0.9, 4.2, 6.4], "HSE06-D3(BJ)": [0.2, 3.6, 5.9], "ωB97M-V": [0.3, 3.7, 6.0]}, "notes_on_the_results": {"doubts": ["A stretch of its way has no located saddle, and a higher one may lie there.", "Its top has no imaginary vibration among the atoms that were moved, so it's very flat, or needs more of the face to move.", "The layer is crowded, in that its weakest molecule gains 0.5 eV less than a lone one in r²SCAN+rVV10. Any one molecule's loss can relieve that, so a fast loss may only thin the layer."]}}, "loss_by_H₂O": {"equation": "C₆H₆N* + H₂O → aniline + OH*", "doubts": ["Some of these results are doubtful; see the notes after them."], "reaction_energy_with_the_by_product_in_the_gas_eV": {"r²SCAN+rVV10": -0.2, "rev-vdW-DF2": -0.23, "optB88-vdW": -0.03, "HSE06-D3(BJ)": 0.04, "ωB97M-V": -0.04, "spread": "0.27 eV (135%)"}, "vibrations": "calculated", "notes_on_the_results": {"doubts": ["A stretch of its way has no located saddle, and a higher one may lie there.", "One of its bonds parts where no saddle was located, so its saddle is that of another stage.", "The layer is crowded, in that its weakest molecule gains 0.5 eV less than a lone one in r²SCAN+rVV10. Any one molecule's loss can relieve that, so a fast loss may only thin the layer."]}}, "notes_on_the_results": {"doubts": ["At 200 °C, with the inhibitor at 100 Pa and what it gives off at 0.1 Pa, this layer's free energy is about 1.2 eV a cell above that of the clean face, by r²SCAN+rVV10 and a lone molecule's thermal terms. So it would fill only with more of the inhibitor, or less of that gas."]}}}, "precursor_on_a_full_layer": {"Mo(110)": {"cell": "1.54 nm², with 140 atoms in the slab and its layer, 2×2 k-points and a cutoff of 510 eV", "whole_molecule": {"held_by": "bonding of its Ga to an inhibitor's C and hydrogen bonding of its Cl to an inhibitor's H", "shortest_distances_Å": {"its Cl to an inhibitor's H": 2.54, "its Ga to an inhibitor's C": 2.06}, "height_of_its_Ga_above_the_undisturbed_layer's_highest_heavy_atom_Å": 2.0, "bader_charge_of_the_bound_molecule_e": -0.31, "binding_energy_eV": {"r²SCAN+rVV10": -1.56, "rev-vdW-DF2": -1.34, "optB88-vdW": -1.46, "spread": "0.22 eV (14%)"}, "vibrations": "estimated", "desorption": {"log10_prefactor_per_second_at_250_C": 17.2, "log10_rate_constant_per_second": {"r²SCAN+rVV10": [-0.1, 3.2, 5.5], "rev-vdW-DF2": [2.5, 5.3, 7.2], "optB88-vdW": [1.0, 4.1, 6.2], "spread": [2.6, 2.1]}}}}, "HfO₂": {"note": "These take the layer as given, though r²SCAN+rVV10 doesn't show it to stay at 150 or 250 or 350 °C.", "cell": "1.19 nm², with 160 atoms in the slab and its layer, 1×1 k-points and a cutoff of 540 eV", "not_searched": ["The clean face's reaction GaCl₃ → GaCl₂* + Cl* wasn't searched here."], "whole_molecule": {"held_by": "bonding of its Ga to an inhibitor's C", "shortest_distances_Å": {"its Ga to an inhibitor's C": 2.19}, "height_of_its_Ga_above_the_undisturbed_layer's_highest_heavy_atom_Å": 1.1, "bader_charge_of_the_bound_molecule_e": -0.26, "binding_energy_eV": {"r²SCAN+rVV10": -1.14, "rev-vdW-DF2": -0.96, "optB88-vdW": -1.08, "HSE06-D3(BJ)": -1.14, "ωB97M-V": -1.11, "spread": "0.18 eV (16%)"}, "vibrations": "estimated", "desorption": {"log10_prefactor_per_second_at_250_C": 17.5, "log10_rate_constant_per_second": {"r²SCAN+rVV10": [3.9, 6.5, 8.2], "rev-vdW-DF2": [6.0, 8.2, 9.7], "optB88-vdW": [4.5, 7.0, 8.7], "HSE06-D3(BJ)": [3.9, 6.5, 8.2], "ωB97M-V": [4.2, 6.8, 8.5], "spread": [2.1]}}}, "other_reactions": [{"equation": "O–H* + GaCl₃ → O–GaCl₂* + HCl", "doubts": ["Some of these results are doubtful; see the notes after them."], "r²SCAN+rVV10": {"reaction_energy_with_the_by_product_in_the_gas_eV": -0.23}, "notes_on_the_results": {"doubts": ["Other bonds changed too, or an inhibitor was pushed up, and the energies include that."]}}]}}, "precursor_on_a_layer_with_one_molecule_missing": {"Mo(110)": {"cell": "1.54 nm², with 127 atoms in the slab and its layer, 2×2 k-points and a cutoff of 510 eV", "not_searched": ["No further reaction was searched, since in the learned potential the precursor reacts freely with the face itself."], "whole_molecule": {"held_by": "bonding of its Ga to an inhibitor's N and bonding of its Cl to the face's Mo", "shortest_distances_Å": {"its Cl to the face's Mo": 2.69, "its Ga to an inhibitor's N": 1.94}, "height_of_its_Ga_above_the_undisturbed_layer's_highest_heavy_atom_Å": 1.4, "bader_charge_of_the_bound_molecule_e": -0.22, "binding_energy_eV": {"r²SCAN+rVV10": -1.78, "rev-vdW-DF2": -1.52, "optB88-vdW": -1.69, "spread": "0.26 eV (15%)"}, "vibrations": "estimated", "desorption": {"log10_prefactor_per_second_at_250_C": 17.2, "log10_rate_constant_per_second": {"r²SCAN+rVV10": [-2.7, 1.1, 3.7], "rev-vdW-DF2": [0.4, 3.6, 5.8], "optB88-vdW": [2.0, 4.4]}}}, "fastest_reaction_by_r²SCAN+rVV10_at_250_C": {"equation": "GaCl₃ → its products* (Ga–Cl parted)", "doubts": ["Some of these results are doubtful; see the notes after them."], "sort": "the reaction of a pose as DFT relaxed it", "reaction_energy_eV": {"r²SCAN+rVV10": -5.11, "rev-vdW-DF2": -4.79, "optB88-vdW": -4.81, "spread": "0.32 eV (6%)"}, "vibrations": "estimated", "notes_on_the_results": {"doubts": ["No barrier was found on the path to its product, so its rate is an upper limit.", "That nothing hinders its way from the gas is the learned potential's finding alone."]}}, "other_reactions": [{"doubts": ["Some of these results are doubtful; see the notes after them."], "r²SCAN+rVV10": {"reaction_energy_eV": -4.33}, "notes_on_the_results": {"doubts": ["Its top is a constrained structure, and no saddle.", "Its top is a structure with the whole precursor held where its way in between the inhibitors was hardest in the learned potential. That top, and so the barrier, are those of getting in between the inhibitors, and not of the change in bonds.", "Other bonds changed too, or an inhibitor was pushed up, and the energies include that."]}}]}, "HfO₂": {"note": "These take the layer as given, though r²SCAN+rVV10 doesn't show it to stay at 150 or 250 or 350 °C.", "cell": "1.19 nm², with 149 atoms in the slab and its layer, 1×1 k-points and a cutoff of 540 eV", "not_searched": ["The clean face's reaction GaCl₃ → GaCl₂* + Cl* wasn't searched here."], "whole_molecule": {"held_by": "bonding of its Ga to an inhibitor's C and hydrogen bonding of its Cl to the face's H", "shortest_distances_Å": {"its Cl to the face's H": 2.24, "its Ga to an inhibitor's C": 2.15}, "height_of_its_Ga_above_the_undisturbed_layer's_highest_heavy_atom_Å": -0.7, "bader_charge_of_the_bound_molecule_e": -0.27, "binding_energy_eV": {"r²SCAN+rVV10": -1.19, "rev-vdW-DF2": -1.0, "optB88-vdW": -1.19, "HSE06-D3(BJ)": -1.22, "ωB97M-V": -1.17, "spread": "0.22 eV (18%)"}, "vibrations": "estimated", "desorption": {"log10_prefactor_per_second_at_250_C": 17.9, "log10_rate_constant_per_second": {"r²SCAN+rVV10": [3.7, 6.4, 8.2], "rev-vdW-DF2": [6.0, 8.3, 9.8], "optB88-vdW": [3.7, 6.4, 8.3], "HSE06-D3(BJ)": [3.3, 6.1, 8.0], "ωB97M-V": [4.0, 6.6, 8.4], "spread": [2.7, 2.2, 1.8]}}}, "fastest_reaction_by_r²SCAN+rVV10_at_250_C": {"equation": "O–H* + GaCl₃ → O–GaCl₂* + HCl", "doubts": ["Some of these results are doubtful; see the notes after them."], "sort": "exchange of its Cl with the face's O–H", "lengths_at_its_top_Å": {"O–H, parting": 1.42, "H–Cl, forming": 1.41, "Ga–O, forming": 1.9}, "reaction_energy_with_the_by_product_in_the_gas_eV": {"r²SCAN+rVV10": -0.66, "rev-vdW-DF2": -0.42, "optB88-vdW": -0.58}, "desorption_barrier_of_the_by_product_eV": {"r²SCAN+rVV10": 0.34, "rev-vdW-DF2": 0.32, "optB88-vdW": 0.38, "HSE06-D3(BJ)": 0.36, "ωB97M-V": 0.33, "spread": "0.06 eV (18%)"}, "vibrations": "calculated and from the clean face and estimated", "log10_prefactor_per_second_at_250_C": 13.1, "notes_on_the_results": {"doubts": ["Other bonds changed too, or an inhibitor was pushed up, and the energies include that."]}}}}, "run_times": {"about": "Measured hours of all the calculations that this pair draws on, most of which other records share. A card is a GPU.", "programs": ["dft", "dft", "PET-MAD-S 1.6.0", "simple-dftd3 1.7"], "r²SCAN+rVV10": {"core_hours": 1183.1}, "rev-vdW-DF2": {"core_hours": 110.89}, "optB88-vdW": {"core_hours": 114.93}, "HSE06-D3(BJ)": {"core_hours": 96.9, "card_hours": 0.14}, "ωB97M-V": {"core_hours": 357.48, "card_hours": 0.29}, "searches, and other runs": {"core_hours": 545.83, "card_hours": 0.28}}}